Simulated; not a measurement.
{"material": "amorphous Si₂₃Ag₂₀S₅₇", "nominal_atomic_percent": {"Ag": 20.0, "S": 57.0, "Si": 23.0}, "how_its_cells_were_made": "The learned potential PET-MAD-S 1.6 cooled 6 melts of about 100 atoms (starting temperature 1700 to 1900 K) at 18 to 21 K/ps, under 1 GPa and with its pressure corrected to DFT's, to 45% of their starting temperature, and then to 300 K in a few ps. VASP, in r²SCAN+rVV10 without spin, then relaxed each glass's atoms and volume at 0 K. The melts were cooled under a load, which was chosen to bring six trial glasses near their measured densities. So fast a quench leaves more disorder than a real glass has, and the composition may really crystallise or unmix.", "cell": "Number 5 of 6. One cell's values scatter about the glass's.", "atoms_in_the_cell": {"Ag": 20, "S": 57, "Si": 23}, "structure": {"method": "A learned potential's quench, last relaxed in r²SCAN+rVV10 by our DFT code.", "cubic_cell_side_angstrom": 12.965, "positions_angstrom": {"Ag": [[1.31, 11.22, 0.1], [6.08, 12.32, 8.79], [0.95, 2.45, 8.97], [4.06, 5.84, 5.65], [3.58, 12.32, 7.43], [8.96, 1.71, 12.38], [0.7, 5.22, 8.06], [11.72, 9.36, 3.16], [12.44, 12.78, 8.74], [10.04, 6.94, 9.33], [4.67, 2.19, 1.56], [6.73, 9.39, 11.87], [6.49, 8.26, 9.2], [3.79, 7.31, 1.54], [10.28, 5.24, 11.78], [0.49, 2.52, 11.84], [3.11, 4.56, 0.94], [7.71, 7.1, 4.84], [8.21, 9.85, 4.58], [2.32, 7.32, 10.54]], "S": [[10.26, 7.02, 3.85], [7.78, 6.61, 12.82], [5.26, 11.55, 5.48], [8.73, 3.18, 4.5], [3.25, 4.0, 10.7], [11.93, 2.04, 1.29], [4.57, 7.89, 12.13], [9.19, 9.82, 2.37], [9.64, 4.8, 7.9], [4.48, 12.85, 2.66], [4.84, 9.56, 2.44], [3.12, 6.39, 8.15], [5.55, 1.26, 11.17], [3.0, 5.56, 3.33], [12.17, 3.87, 10.18], [8.74, 8.93, 10.21], [8.72, 12.39, 10.17], [9.23, 11.35, 7.21], [3.77, 11.4, 12.42], [12.7, 11.99, 2.06], [11.78, 10.91, 5.11], [5.62, 2.4, 4.23], [7.27, 2.41, 1.29], [8.28, 12.83, 3.55], [1.59, 3.13, 6.63], [5.54, 4.44, 12.9], [6.6, 5.61, 2.98], [6.2, 5.83, 9.79], [1.8, 1.54, 3.6], [4.87, 3.16, 8.07], [6.44, 5.28, 6.28], [7.17, 1.2, 7.52], [2.75, 0.65, 9.81], [9.58, 4.34, 1.46], [10.7, 8.28, 6.79], [8.74, 3.39, 10.65], [12.63, 7.15, 9.37], [4.02, 8.56, 5.57], [2.56, 1.76, 0.2], [0.61, 6.8, 5.39], [11.78, 1.4, 4.77], [12.75, 12.91, 11.55], [0.82, 9.06, 11.98], [12.63, 4.76, 2.7], [9.78, 12.45, 0.14], [4.84, 10.18, 8.68], [11.66, 10.46, 9.44], [10.65, 1.5, 8.08], [1.3, 5.68, 12.52], [1.23, 9.48, 7.36], [7.32, 8.83, 6.64], [1.97, 10.83, 4.02], [6.86, 11.54, 0.33], [11.25, 4.72, 6.54], [11.17, 7.17, 0.39], [0.86, 8.1, 2.26], [1.2, 12.77, 6.8]], "Si": [[12.33, 8.81, 8.18], [0.71, 10.86, 5.78], [0.42, 7.44, 0.21], [5.44, 9.74, 6.69], [7.53, 1.86, 3.35], [4.2, 2.28, 9.85], [5.89, 6.29, 11.88], [11.82, 0.09, 0.42], [8.55, 11.68, 1.75], [6.82, 4.15, 4.62], [3.63, 0.52, 11.87], [1.02, 6.27, 3.37], [7.4, 4.81, 1.14], [12.82, 1.01, 2.95], [4.95, 11.44, 1.34], [9.5, 10.64, 9.23], [10.91, 5.87, 2.09], [8.83, 0.25, 8.18], [0.82, 1.59, 5.5], [11.46, 6.67, 5.64], [4.28, 4.98, 9.1], [10.34, 3.25, 9.33], [3.98, 10.28, 4.3]]}}, "density": {"method": "The volume that VASP's r²SCAN+rVV10 gave after the learned potential's quench.", "known_error": "It was about 4% under the measured density in 32 chalcogenide glasses and films.", "g_per_cm3": 3.53}, "thermal_conductivity": {"method": "Calculated by the harmonic theory of Allen and Feldman, in r²SCAN+rVV10 without spin, by our plane-wave PAW DFT code. That relaxed the cell's atoms again at its volume, to 0.003 eV/Å, and found its force constants by perturbation theory, at 420 eV and Γ. They were interpolated to 4×4×4 wavevectors, with the long-ranged forces of the Born charges. A mode's diffusivity sums its couplings to the others by the heat flux, and we gave that sum's delta function a Gaussian's standard deviation of 0.66 meV, which is four spacings of the lower half of the modes. The modes have Bose–Einstein statistics, and the structure is frozen at every temperature. Anharmonicity, the long free paths of sound waves, any electrons' heat and a film's interfaces are left out.", "known_error": "It usually reads low, and it failed its check on changes. For about 35 chalcogenide glasses and films at room temperature, it gave a median of about 0.75 of the measured value, and 0.6 to 1.15 for eight in ten. Most bulk selenides read about 0.7, as did Ge₂Sb₂Te₅, the best-measured film, while one laboratory's films and two Te-rich glasses mostly read high. It followed the changes among bulk Ge–Ga–Se glasses, but among like tellurides it did worse than assuming none. Other temperatures are unchecked, and many such glasses soften or crystallise below 600 K.", "at_300_k_w_per_m_k": 0.246, "along_x_y_and_z_at_300_k_w_per_m_k": [0.235, 0.248, 0.256], "by_temperature_w_per_m_k": {"100 K": 0.184, "150 K": 0.214, "200 K": 0.23, "250 K": 0.24, "300 K": 0.246, "400 K": 0.253, "500 K": 0.257, "600 K": 0.259}}, "dielectric_response": {"method": "Perturbation theory in r²SCAN+rVV10 by our DFT code, on one shifted k-point, with the ions' part from the harmonic modes at Γ. One soft mode can dominate that part in a cell.", "known_error": "These weren't checked against measurements, and defect levels in a quenched cell's gap can inflate them. In 99 chalcogenide cells the electronic constant was a median 6% above that of a method in VASP, and the static one 9%.", "electronic_dielectric_constant": 5.59, "static_dielectric_constant": 9.89, "mean_born_charges_e": {"Ag": 1.07, "S": -1.48, "Si": 2.73}}, "run_times": ["r²SCAN+rVV10 relaxation, perturbation theory with a field and Allen–Feldman sums in our DFT code (100 atoms): 698 s on 16 vCPUs (AMD EPYC)."]}